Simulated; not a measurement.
{"formula": "ZrNBr", "space_group": "Pmmn", "property": "band gap under pressure", "method": {"name": "r²SCAN+rVV10, from cells of slightly less and more volume with the shape and atoms relaxed, at 0 K", "program": "dft", "known_error": "In our tests of r²SCAN on nine mostly stiff crystals without moments, the gap's dE/d ln V was on average 1.0 eV from the measured one and its dE/dP 7 meV per GPa, though a soft crystal's error per GPa can be many times that."}, "notes": ["Its molecules, chains or layers are only weakly bound to one another, so the modulus, and any slope per GPa, is rough.", "The remaining notes are on the crystal's structure and ground state.", "A real form can lie above another if it is made at high pressure or temperature. DFT can also misrank two forms, as r²SCAN puts rutile above anatase, and hcp Co above bcc.", "The gap in r²SCAN+rVV10 is typically 20 to 30% too narrow, by our tests."], "caution": "Some of these results are doubtful; see the notes after them.", "structure": {"origin_choice": 2, "cell": {"a": 3.611, "b": 4.103, "c": 8.701}, "sites": [["Zr", "2a", 0.25, 0.25, 0.1017], ["N", "2b", 0.25, 0.75, 0.032], ["Br", "2b", 0.25, 0.75, 0.6586]], "relaxed_in": "r²SCAN+rVV10", "starting_structure": "a measured one from the Crystallography Open Database"}, "values": {"gap_slope_with_pressure_meV_per_GPa": -0.8, "gap_slope_with_log_volume_eV": 0.02, "least_direct_gap_slope_with_log_volume_eV": 0.02, "hydrostatic_bulk_modulus_GPa": 28.7}, "ground_state": {"method": "r²SCAN+rVV10", "program": "dft", "energy_above_hull_meV_per_atom": 43, "band_gap_eV": 2.21, "magnetic_order": "none"}, "notes_on_the_results": {"notes": ["With 2% less and more volume (steps of 0.02 in ln V), and the shape and atoms relaxed, the pressure changes by +0.66 and −0.49 GPa, which is a bulk modulus of 28.7 GPa. Each 1% of volume changes a by 0.07%, b by 0.08% and c by 0.85%.", "The r²SCAN+rVV10 gap changes by −2 meV when squeezed and by −1 meV when stretched, so dE/d ln V is 0.02 eV and dE/dP is −0.8 meV per GPa. The two sides differ, so that slope is rough.", "The gap stays direct, so the least direct gap has nearly the same slope.", "A slope of under 1 eV in the volume is within the method's error, so even its sign is unsure.", "The remaining notes are on the crystal's structure and ground state.", "The crystal lies 43 meV per atom above another structure of this formula, one from the Materials Project in space group R-3m."]}, "run_times": {"this_property": ["r²SCAN+rVV10 relaxation in a fixed cell, 6 runs (6 atoms, 294 k-points): from 7 s (2 steps) to 11 s (5 steps) on 16 vCPUs (AMD EPYC), summing to 52 s.", "r²SCAN+rVV10 single point with band energies, 3 runs (6 atoms, 80 k-points, bands at 56 k-points): 8 s each on 4 vCPUs (AMD EPYC), summing to 24 s.", "Together these used 15 vCPU-minutes."]}}